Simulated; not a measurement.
{"formula": "CsOs2O6", "space_group": "Fd-3m", "property": "sound speeds, the Debye temperature, and rough estimates of the thermal conductivity", "method": {"name": "Christoffel's equation for sound, starting from the crystal as relaxed in r²SCAN", "program": "VASP 6.6.1", "in_general": "The elastic constants, from strained cells in the ground state's own method, give the speeds and the Debye temperature. Cahill's model gives the conductivity of a glass, and Slack's formula a rough one for the crystal, with no scattering calculated and the anharmonicity guessed from Poisson's ratio. In our test on 51 measured crystals, with r²SCAN's elastic constants, Slack's was typically off by a factor of 2.6, either way. The ground state's own program gives the stresses. Our own scripts fit the elastic constants to them, and apply the published formulas.", "caveats": ["The ground state's runs didn't search the filling of the open d or f shell, so a state of lower energy, perhaps with a gap, may have been missed."]}, "values": {"longitudinal_sound_speed_of_a_polycrystal_in_km/s": null, "shear_sound_speed_of_a_polycrystal_in_km/s": null, "Debye_mean_of_the_sound_speeds_in_km/s": null, "highest_sound_speed_in_any_direction_in_km/s": null, "lowest_sound_speed_in_any_direction_in_km/s": null, "acoustic_impedance_of_a_polycrystal_in_MRayl": null, "Debye_temperature_from_the_elastic_constants_in_K": null, "least_lattice_thermal_conductivity_at_300_K_by_Cahill's_model_in_W/(m_K)": null, "lattice_thermal_conductivity_at_300_K_by_Slack's_formula_in_W/(m_K)": null}, "structure": {"origin_choice": 2, "cell": {"a": 10.162}, "sites": [["Cs", "8a", 0.125, 0.125, 0.125], ["Os", "16d", 0.5, 0.5, 0.5], ["O", "48f", 0.4353, 0.125, 0.125]], "relaxed_in": "r²SCAN", "starting_structure": "a calculated one from the Materials Project"}, "notes_on_the_results": {"notes": ["Sound, from the elastic constants by VASP's r²SCAN: not settled, since a strained cell's calculation failed."]}, "run_times": {"this_calculation": ["The learned potential PET-OMat, finite-difference Hessian to precondition DFT's relaxation, 2 runs (36 atoms): 14 to 16 s each on 4 vCPUs (Intel Xeon).", "VASP, r²SCAN relaxation in a fixed cell for the elastic constants (36 atoms, 384 k-points, spin-polarised, 9 steps): 9.0 h on 32 vCPUs (Intel Xeon).", "VASP, r²SCAN relaxation in a fixed cell for the elastic constants, unfinished (36 atoms, 384 k-points, spin-polarised): 10 h on 32 vCPUs (AMD EPYC).", "Together these used 609 vCPU-hours."]}}